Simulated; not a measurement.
{"material": "amorphous Hf₆₅Zr₃₅ oxynitride with 39% N", "family": "amorphous high-κ oxides", "design": {"base": "Hf", "second": "Zr", "second_percent": 35, "third": null, "third_percent": 0, "fourth": null, "fourth_percent": 0, "nitrogen": 39}, "nominal_atomic_percent": {"Hf": 24.31, "N": 24.41, "O": 38.18, "Zr": 13.09}, "method": "One cell of this glass, which learned potentials quenched from the melt and DFT then relaxed. One cell's values scatter about the glass's. Springs kept the hot anions from pairing. So fast a quench leaves more disorder than a real glass has, and the composition may really crystallise or unmix. VASP then calculated the cells in r²SCAN+rVV10 at one k-point, without spin. A cell counts as relaxed if no force is over 0.15 eV/Å. A learned potential proposes how the ions follow a strain or a field, and directions in which it slides are pinned. That can leave one cell's modulus a fifth too high. The moduli are Voigt's averages, an upper bound. Neighbours are counted within 1.32 times the cation's usual distance to its three nearest anions, and their means are over the cations. The mean bond length averages each kind of bond's median. The formation energy is from the elements' crystals and molecules, whose runs had their own cutoff and k-meshes, with no correction. The electrons' responses are plain r²SCAN's. The spectrum is of independent electrons on a finer mesh, with the empty bands raised by HSE06's shift. Tauc's line is fitted where α is 30,000 to 200,000 per cm, and no gap is given where it ends well below the cells' lowest transitions. The index is at 633 nm, from ε∞ in a finite field, with that spectrum's dispersion.", "check_against_measurements": {"summary": "Against measurements on dense films and bulk glasses of oxides and oxynitrides, this method's mean error, and its root-mean-square error in a change, were: density 1% low and 5% (45 cases); Young's modulus 18% low and 21% (29 cases); index 1% high and 3% (34 cases); dielectric constant κ 3% low and 37% (76 cases); Tauc gap 13% low and 23% (31 cases, and 1 with no value). Over amorphous materials of all sorts, they were 1% high and 2% for 50 bond lengths, and 1% high and 13% for 53 coordination numbers. No formation energy or thermal conductivity was compared.", "properties": {"density": {"bar": "met", "least_change_taken_as_resolved": "12%"}, "Young's modulus": {"bar": "missed, with an error in a change of 21% (23% among films), against a bar of 11% and 64% for predicting no change", "least_change_taken_as_resolved": "26%"}, "refractive index": {"bar": "missed, with an error in a change of 4.1% among films, against a bar of 3.5% and 19% for predicting no change", "least_change_taken_as_resolved": "7%"}, "dielectric constant κ": {"bar": "missed, with an error in a change of 37% (45% among films), against a bar of 15% and 90% for predicting no change", "least_change_taken_as_resolved": "57%"}, "Tauc gap": {"bar": "missed, with an error in a change of 23%, against a bar of 9% and 39% for predicting no change", "least_change_taken_as_resolved": "26%"}, "mean bond length": {"bar": "missed, with an error in a change of 2.7% among films, against a bar of 2% and 22% for predicting no change", "least_change_taken_as_resolved": "4%"}, "mean coordination number": {"bar": "missed, with an error in a change of 13% (15% among films), against a bar of 10% and 69% for predicting no change", "least_change_taken_as_resolved": "17%"}}}, "known_limit": "In the comparison with measurements, five of nine films with much La or Zr had a calculated κ of 1.6 to 1.8 times the measured one, though two of LaLuO₃ had a third too little. So a rise in κ that comes from adding either may not be real.", "atoms_in_the_cell": {"Hf": 24, "N": 24, "O": 38, "Zr": 13}, "density_g_per_cm3": 8.651, "youngs_modulus_gpa": 179.938, "mean_coordination": 6.297, "mean_bond_length_angstrom": 2.156, "formation_energy_ev_per_atom": -2.906, "static_dielectric_constant": 23.873, "refractive_index": 2.465, "tauc_gap_ev": 3.285, "bulk_modulus_gpa": 165.096, "shear_modulus_gpa": 68.243, "electronic_dielectric_constant": 5.719, "hse06_gap_between_levels_at_gamma_ev": 3.36, "failures": [], "structure_from_the_learned_potential": {"cubic_cell_side_angstrom": 10.73, "positions_angstrom": {"Hf": [[6.182, 3.487, 3.578], [9.959, 9.233, 8.735], [9.445, 1.15, 10.684], [1.301, 6.472, 9.204], [7.035, 8.666, 7.062], [8.37, 0.775, 5.706], [6.547, 3.726, 0.387], [3.351, 3.613, 8.726], [1.249, 2.783, 0.494], [8.64, 9.627, 2.815], [9.07, 2.235, 3.057], [6.303, 6.38, 9.383], [3.521, 1.543, 6.132], [4.43, 9.472, 8.897], [4.188, 9.125, 1.624], [3.88, 6.583, 7.225], [3.064, 2.87, 3.308], [0.984, 0.162, 3.139], [2.387, 9.324, 6.309], [0.527, 3.303, 5.895], [9.365, 6.608, 0.305], [0.701, 4.926, 3.27], [4.211, 1.376, 0.511], [9.021, 6.22, 7.767]], "N": [[0.299, 10.639, 9.933], [4.674, 2.241, 4.562], [8.035, 7.775, 8.86], [10.497, 1.86, 1.635], [7.227, 1.631, 4.128], [4.531, 7.232, 2.396], [10.622, 2.53, 9.521], [7.484, 4.873, 8.201], [2.282, 9.308, 2.336], [2.112, 2.65, 7.238], [7.837, 2.472, 9.961], [1.002, 9.23, 4.745], [9.643, 0.398, 4.097], [10.532, 9.53, 1.969], [0.016, 7.939, 10.136], [2.131, 6.434, 3.002], [5.389, 7.778, 7.939], [9.968, 3.681, 4.184], [7.539, 5.661, 0.232], [5.048, 2.792, 9.9], [1.953, 4.061, 1.908], [9.135, 8.0, 3.868], [5.558, 0.101, 10.297], [8.124, 7.038, 6.105]], "O": [[7.02, 5.753, 3.199], [2.028, 4.116, 4.683], [3.258, 9.869, 10.611], [10.075, 4.525, 6.962], [8.087, 0.295, 1.302], [2.421, 7.187, 0.075], [7.638, 3.362, 2.101], [10.689, 7.489, 7.499], [5.121, 5.439, 0.417], [4.873, 2.548, 7.364], [3.911, 10.398, 5.322], [1.905, 1.537, 4.57], [4.344, 4.572, 3.186], [5.61, 8.126, 10.63], [5.98, 10.347, 7.801], [5.156, 2.727, 1.76], [0.673, 10.027, 7.358], [6.951, 9.961, 5.283], [2.213, 4.627, 10.151], [3.277, 7.635, 5.589], [3.177, 0.057, 7.747], [2.415, 1.498, 1.797], [10.136, 1.8, 6.867], [8.877, 9.754, 6.873], [10.228, 6.072, 2.011], [7.539, 2.182, 7.16], [2.582, 1.915, 9.889], [8.235, 8.126, 1.128], [10.208, 5.484, 9.477], [4.842, 5.124, 8.415], [7.247, 4.264, 5.18], [2.324, 5.432, 7.755], [4.597, 0.238, 2.312], [2.72, 8.158, 8.142], [8.4, 10.483, 9.43], [4.823, 5.443, 5.811], [6.426, 9.18, 2.39], [0.007, 6.36, 4.736]], "Zr": [[6.299, 1.5, 8.839], [6.153, 4.136, 6.829], [8.653, 5.905, 4.46], [1.272, 9.249, 0.392], [1.08, 1.126, 8.353], [3.188, 5.684, 1.208], [9.053, 3.198, 8.33], [0.664, 7.91, 3.132], [6.478, 6.937, 1.72], [3.837, 6.351, 4.067], [5.604, 0.291, 4.069], [7.162, 9.616, 0.062], [10.029, 8.447, 5.684]]}}, "structure_relaxed_by_dft": {"cubic_cell_side_angstrom": 10.718, "positions_angstrom": {"Hf": [[6.179, 3.49, 3.593], [9.96, 9.247, 8.695], [9.419, 1.152, 10.688], [1.268, 6.44, 9.178], [6.992, 8.655, 7.034], [8.376, 0.772, 5.723], [6.55, 3.72, 0.403], [3.335, 3.598, 8.71], [1.253, 2.772, 0.483], [8.644, 9.627, 2.809], [9.075, 2.248, 3.087], [6.206, 6.36, 9.427], [3.543, 1.547, 6.105], [4.392, 9.464, 8.866], [4.216, 9.116, 1.622], [3.836, 6.573, 7.205], [3.123, 2.829, 3.259], [1.024, 0.159, 3.154], [2.397, 9.318, 6.272], [0.529, 3.399, 5.937], [9.341, 6.641, 0.332], [0.723, 4.891, 3.236], [4.206, 1.355, 0.493], [8.959, 6.245, 7.827]], "N": [[0.293, 10.639, 9.907], [4.71, 2.256, 4.57], [8.006, 7.851, 8.915], [10.47, 1.879, 1.638], [7.236, 1.596, 4.111], [4.523, 7.193, 2.333], [10.605, 2.525, 9.501], [7.423, 4.883, 8.266], [2.288, 9.277, 2.319], [2.122, 2.662, 7.209], [7.836, 2.482, 9.969], [1.009, 9.199, 4.73], [9.666, 0.402, 4.102], [10.532, 9.508, 1.957], [0.022, 7.938, 10.109], [2.146, 6.402, 2.975], [5.356, 7.757, 7.957], [9.939, 3.717, 4.214], [7.511, 5.695, 0.303], [5.049, 2.777, 9.895], [1.988, 4.041, 1.883], [9.113, 7.971, 3.862], [5.569, 0.086, 10.282], [8.107, 7.03, 6.138]], "O": [[6.989, 5.729, 3.26], [2.027, 4.07, 4.637], [3.273, 9.875, 10.601], [9.993, 4.591, 6.963], [8.055, 0.202, 1.231], [2.433, 7.173, 0.023], [7.632, 3.349, 2.115], [10.65, 7.469, 7.504], [5.094, 5.391, 0.329], [4.863, 2.544, 7.368], [3.953, 10.373, 5.324], [1.987, 1.492, 4.534], [4.355, 4.559, 3.179], [5.603, 8.106, 10.659], [5.962, 10.317, 7.813], [5.124, 2.717, 1.779], [0.67, 10.028, 7.313], [6.945, 9.957, 5.32], [2.176, 4.614, 10.112], [3.294, 7.636, 5.558], [3.158, 0.069, 7.724], [2.387, 1.477, 1.765], [10.156, 1.856, 6.845], [8.861, 9.726, 6.853], [10.232, 6.072, 2.003], [7.552, 2.168, 7.166], [2.58, 1.918, 9.853], [8.198, 8.166, 1.153], [10.149, 5.468, 9.506], [4.788, 5.125, 8.39], [7.256, 4.23, 5.21], [2.267, 5.413, 7.705], [4.573, 0.262, 2.309], [2.695, 8.151, 8.098], [8.408, 10.55, 9.333], [4.83, 5.451, 5.794], [6.354, 9.161, 2.575], [0.03, 6.349, 4.731]], "Zr": [[6.309, 1.497, 8.839], [6.125, 4.145, 6.834], [8.651, 5.839, 4.517], [1.282, 9.25, 0.367], [1.083, 1.139, 8.313], [3.196, 5.683, 1.177], [9.046, 3.213, 8.344], [0.692, 7.885, 3.121], [6.512, 6.965, 1.805], [3.861, 6.342, 4.046], [5.634, 0.24, 4.04], [7.197, 9.547, 10.619], [10.018, 8.419, 5.662]]}}, "run_times": ["melt and quench on the learned potential PET-MAD-S 1.6 (with VASP's single points, to correct its pressure), 6 runs (96 to 99 atoms): 5,816 to 9,244 s each on 4 vCPUs (AMD EPYC).", "r²SCAN+rVV10 relaxation in VASP, 6 runs (96 to 99 atoms): 482 to 1,111 s each on 16 vCPUs (AMD EPYC).", "r²SCAN response to a field in VASP, 4 runs (99 atoms): 1,051 to 2,185 s each on 16 vCPUs (AMD EPYC, Intel Xeon).", "r²SCAN+rVV10 force constants in VASP, 4 runs (99 atoms): 719 to 948 s each on 16 vCPUs (AMD EPYC, Intel Xeon).", "r²SCAN+rVV10 elastic constants in VASP, 6 runs (96 to 99 atoms): 870 to 1,557 s each on 16 vCPUs (AMD EPYC, Intel Xeon).", "HSE06 levels in VASP, 4 runs (99 atoms): 252 to 397 s each on 16 vCPUs (AMD EPYC, Intel Xeon).", "r²SCAN optical spectrum in VASP, 4 runs (99 atoms): 683 to 899 s each on 16 vCPUs (AMD EPYC, Intel Xeon)."]}